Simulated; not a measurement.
{"formula": "MgRh3In2", "space_group": "Cmmm", "property": "plasma frequency and Fermi velocity", "method": {"name": "r²SCAN", "program": "The DFT code and BoltzTraP2 26.3.1", "known_error": "In our tests on 28 metals, its plasma frequencies missed the measured ones by 13% in the median and were mostly too high, most of all in the magnets Fe and FeSn, at 1.7 and 2.6 times the measured."}, "notes": ["BoltzTraP2 interpolated the bands from 478 irreducible k-points. The sums over the Fermi surface are at 300 K, without spin–orbit coupling. The plasma frequency is Drude's, unscreened. All electrons are taken to have one mean free path λ, which isn't calculated. Correlations that make electrons heavier are left out."], "structure": {"cell": {"a": 4.485, "b": 13.451, "c": 6.315}, "sites": [["Mg", "4i", 0, 0.1687, 0], ["Rh", "4k", 0, 0, 0.2493], ["Rh", "8n", 0, 0.3332, 0.2487], ["In", "2b", 0.5, 0, 0], ["In", "2c", 0.5, 0, 0.5], ["In", "4j", 0, 0.1669, 0.5]], "relaxed_in": "r²SCAN", "starting_structure": "a calculated one from the Alexandria database"}, "values": {"plasma_frequency_eV": 4.47, "rms_fermi_velocity_1e5_m_per_s": 6.73, "resistivity_times_mean_free_path_1e-16_ohm_m2": 19.8, "lowest_plasma_frequency_eV": 4.44, "highest_plasma_frequency_eV": 4.53, "resistivity_times_mean_free_path_along_best_axis_1e-16_ohm_m2": 19.1, "resistivity_times_mean_free_path_along_worst_axis_1e-16_ohm_m2": 20.7}, "ground_state": {"method": "r²SCAN", "program": "dft", "energy_above_hull_meV_per_atom": 20, "magnetic_order": "none"}, "notes_on_the_results": {"notes": ["The plasma frequency is 4.53 eV along a, 4.45 along c and 4.44 along b, with a root mean square of 4.47. On their own k-mesh, these sums have 0.27 states per eV and atom at the Fermi level.", "The resistivity times λ is 19.1 × 10⁻¹⁶ Ω m² along c, 19.8 along a and 20.7 along b, with a harmonic mean of 19.8.", "The remaining notes are on the crystal's structure and ground state.", "The crystal lies 20 meV per atom above another structure of this formula, one built by analogy with a form of ScRh₃In₂, in space group P-3m1."]}, "run_times": {"this_property": ["r²SCAN single point with band energies, 5 runs (12 atoms, 216 k-points): from 6 s (bands at 83 k-points) to 34 s (bands at 320 k-points) on 16 vCPUs, summing to 96 s.", "BoltzTraP2, band interpolation and Boltzmann transport, 3 runs (12 atoms, 7 bands): from 15 s (83 irreducible k-points) to 16 s (192 irreducible k-points) on 4 vCPUs (AMD EPYC), summing to 46 s.", "Together these used 29 vCPU-minutes."]}}